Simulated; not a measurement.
{"material": "amorphous Ga₂Hf₂O₇ on GaN", "family": "amorphous insulators on GaN and silicon carbide", "design": {"channel": "GaN", "host": "Hf", "guest": "Ga", "share": 0.5, "nitrogen": 0}, "what": "one cell of amorphous Ga₂Hf₂O₇", "formula": "Ga20Hf20O70", "method": "Quenched from the melt with the learned potential PET-MAD, which also gave the vibrations, and relaxed with its cell in r²SCAN (our DFT code). The gap with vibrations is from one snapshot, so its difference from the gap at rest is noisy. A gap is at Γ. It passes over one filled level for every 20 anions, and up to as many empty ones that are spread over fewer than ten atoms. The optical permittivity is from r²SCAN in VASP.", "check_against_measurements": {"summary": "Barriers for holes were compared with 18 photoemission values from three groups, mostly of simple oxides on GaN. A change of insulator within one group's values was 0.63 eV off, against 1.03 eV for predicting no change, but among the metal oxides alone it was hardly better than predicting no change. Barriers for electrons failed the same check (1.6 eV off, no better than no change), and oxynitrides, the interface's own dipole and the other properties are unchecked.", "properties": {"barrier for holes": {"bar": "missed, with an error in a change of 0.63 eV, where 0.5 was allowed and predicting no change gives 1.03", "least_change_taken_as_resolved": "0.65 eV"}}, "failed": {"barrier for electrons": "an error in a change of 1.63 eV, against a bar of 0.50 and 1.60 for predicting no change"}}, "known_limit": "Against 12 measured cases on GaN and SiC, ten of this method's conduction edges were within about 0.8 eV, as often high as low. MgO's was about 3 eV too low, and that of an oxide of Al and Ti 1.5 eV too high. So a change in the barrier for electrons between insulators was no better than predicting none.", "caveats": ["By our own rule, a cell is partly crystallised if its cations' strongest Bragg peak is over half a perfect crystal's. Glassy ones have 0.15 to 0.4 of it, and some lie between.", "The hybrid's gaps of these glasses can miss those of real films by about 2 eV either way. Silica's is 9.9 eV against a measured 8.9 (Afanas'ev and Stesmans, 2000), and MgO's barriers on GaN are 2.3 eV for holes and 0.1 for electrons, against a measured 1.2 and 2.8 (Supardan and colleagues, 2019)."], "quench_ps": 13.8, "partly_crystallised": false, "density_g_cm3": 7.092, "optical_permittivity_zz": 3.745, "gap_ev": {"r2scan": 3.875, "hse06": 4.985, "dielectric_dependent_pbe0": 5.899, "dielectric_dependent_pbe0_with_vibrations": 5.667}, "cations": {"Ga": {"anions_around": 4.7, "median_bond_angstrom": 1.901}, "Hf": {"anions_around": 6.3, "median_bond_angstrom": 2.103}}, "largest_force_left_ev_angstrom": 0.026, "structure_from_learned_potential": {"lattice_angstrom": [[11.31, 0.0, 0.0], [0.0, 11.31, 0.0], [0.0, 0.0, 11.31]], "sites_fractional": [["O", 0.3613, 0.0006, 0.5853], ["Hf", 0.729, 0.8994, 0.0577], ["O", 0.2844, 0.7538, 0.1926], ["O", 0.611, 0.4196, 0.4451], ["O", 0.9375, 0.8922, 0.1027], ["Hf", 0.3904, 0.197, 0.2512], ["Hf", 0.7047, 0.2049, 0.7034], ["Hf", 0.998, 0.0719, 0.6869], ["Hf", 0.5238, 0.9977, 0.4932], ["O", 0.2371, 0.5088, 0.0645], ["Ga", 0.9424, 0.7273, 0.1445], ["O", 0.9241, 0.7975, 0.4553], ["O", 0.3094, 0.5709, 0.3467], ["O", 0.4936, 0.3996, 0.9514], ["O", 0.7769, 0.9983, 0.202], ["O", 0.5363, 0.0958, 0.3252], ["Ga", 0.589, 0.4385, 0.8142], ["O", 0.2491, 0.875, 0.7845], ["O", 0.3298, 0.2425, 0.6024], ["O", 0.6289, 0.0799, 0.8036], ["Ga", 0.063, 0.8782, 0.4386], ["Ga", 0.4775, 0.6098, 0.6161], ["Ga", 0.9768, 0.9865, 0.9641], ["O", 0.0214, 0.9452, 0.813], ["O", 0.9066, 0.0347, 0.4024], ["O", 0.7918, 0.313, 0.5717], ["O", 0.0464, 0.1345, 0.2209], ["Ga", 0.9388, 0.0072, 0.2394], ["O", 0.5896, 0.9131, 0.6288], ["O", 0.6805, 0.9005, 0.4221], ["Hf", 0.7033, 0.9086, 0.7607], ["Ga", 0.5986, 0.7593, 0.4286], ["O", 0.5333, 0.2535, 0.1539], ["O", 0.0816, 0.9223, 0.285], ["O", 0.8856, 0.6007, 0.5478], ["Hf", 0.1079, 0.2104, 0.0672], ["O", 0.493, 0.5707, 0.7727], ["Ga", 0.6217, 0.3497, 0.0494], ["O", 0.5685, 0.3319, 0.6941], ["O", 0.3971, 0.9308, 0.0259], ["Ga", 0.818, 0.9335, 0.4971], ["O", 0.2657, 0.2408, 0.1374], ["O", 0.5838, 0.8782, 0.9035], ["O", 0.2413, 0.1572, 0.3916], ["Hf", 0.7455, 0.482, 0.5456], ["Ga", 0.1765, 0.0537, 0.2856], ["Ga", 0.227, 0.6822, 0.0523], ["Ga", 0.205, 0.6855, 0.3252], ["O", 0.7613, 0.2557, 0.0978], ["O", 0.851, 0.4753, 0.3713], ["O", 0.0463, 0.6652, 0.2918], ["Hf", 0.464, 0.5037, 0.3459], ["O", 0.5841, 0.8014, 0.1355], ["Ga", 0.398, 0.5022, 0.0365], ["Hf", 0.7946, 0.6138, 0.8679], ["O", 0.9894, 0.3634, 0.1249], ["O", 0.4178, 0.4842, 0.5391], ["O", 0.3285, 0.0189, 0.2341], ["O", 0.6986, 0.3217, 0.889], ["O", 0.0946, 0.9746, 0.5641], ["O", 0.8775, 0.1937, 0.7843], ["O", 0.9385, 0.137, 0.0142], ["O", 0.1626, 0.1377, 0.7037], ["Hf", 0.101, 0.759, 0.8254], ["Ga", 0.3263, 0.1122, 0.7073], ["O", 0.4947, 0.514, 0.1664], ["O", 0.9292, 0.6999, 0.7966], ["O", 0.6228, 0.647, 0.5462], ["O", 0.6109, 0.0449, 0.0638], ["O", 0.3745, 0.079, 0.8562], ["Hf", 0.8473, 0.371, 0.2274], ["O", 0.0174, 0.2115, 0.5438], ["Ga", 0.1789, 0.1931, 0.5366], ["Hf", 0.2609, 0.8477, 0.6084], ["O", 0.5795, 0.1571, 0.5574], ["O", 0.6846, 0.7321, 0.7855], ["Hf", 0.875, 0.2846, 0.9376], ["O", 0.3847, 0.6632, 0.9839], ["O", 0.8132, 0.0835, 0.5997], ["O", 0.4668, 0.8549, 0.3772], ["O", 0.8973, 0.4732, 0.9255], ["Hf", 0.6628, 0.6333, 0.155], ["O", 0.0451, 0.6435, 0.0561], ["O", 0.0711, 0.3133, 0.9219], ["Ga", 0.263, 0.9555, 0.9342], ["O", 0.2083, 0.7998, 0.4401], ["Hf", 0.4828, 0.3155, 0.5377], ["O", 0.7946, 0.7188, 0.0344], ["O", 0.4145, 0.3278, 0.3638], ["O", 0.1716, 0.8177, 0.9819], ["O", 0.626, 0.5981, 0.9675], ["O", 0.8471, 0.8726, 0.6504], ["Hf", 0.5227, 0.7086, 0.8821], ["Ga", 0.5146, 0.0282, 0.9292], ["Hf", 0.0759, 0.4869, 0.9703], ["Ga", 0.9115, 0.6343, 0.3821], ["O", 0.1491, 0.5917, 0.8517], ["Ga", 0.9342, 0.7338, 0.6278], ["O", 0.389, 0.7398, 0.6261], ["O", 0.5877, 0.641, 0.3182], ["O", 0.1445, 0.0509, 0.9944], ["O", 0.1002, 0.7517, 0.6461], ["O", 0.8185, 0.6864, 0.2501], ["Hf", 0.6686, 0.1394, 0.2124], ["Ga", 0.8677, 0.193, 0.4738], ["O", 0.7305, 0.5055, 0.7333], ["O", 0.8098, 0.948, 0.9114], ["Hf", 0.4182, 0.8685, 0.1954], ["O", 0.7216, 0.4631, 0.1395], ["O", 0.7949, 0.2291, 0.3254]]}, "structure_after_r2scan": {"lattice_angstrom": [[11.054, 0.045, 0.206], [0.045, 11.45, -0.122], [0.206, -0.122, 11.26]], "sites_fractional": [["O", 0.3602, 0.0028, 0.5862], ["Hf", 0.7314, 0.8988, 0.0555], ["O", 0.2808, 0.754, 0.1933], ["O", 0.6112, 0.4174, 0.4446], ["O", 0.938, 0.8908, 0.1028], ["Hf", 0.3862, 0.2038, 0.2571], ["Hf", 0.7, 0.2153, 0.7135], ["Hf", 0.9922, 0.0585, 0.687], ["Hf", 0.5275, 0.007, 0.4962], ["O", 0.2278, 0.5076, 0.0721], ["Ga", 0.9386, 0.7273, 0.1422], ["O", 0.9245, 0.7974, 0.4544], ["O", 0.2913, 0.5562, 0.3494], ["O", 0.4902, 0.4022, 0.954], ["O", 0.7723, 0.0007, 0.2018], ["O", 0.5355, 0.1127, 0.3379], ["Ga", 0.5812, 0.4574, 0.8202], ["O", 0.2743, 0.8446, 0.7743], ["O", 0.3258, 0.2418, 0.6063], ["O", 0.6299, 0.087, 0.8147], ["Ga", 0.0649, 0.8797, 0.4309], ["Ga", 0.4843, 0.6162, 0.6244], ["Ga", 0.9873, 0.9843, 0.9638], ["O", 0.0394, 0.9397, 0.8115], ["O", 0.9012, 0.0296, 0.4031], ["O", 0.7893, 0.3129, 0.5745], ["O", 0.0435, 0.1353, 0.2193], ["Ga", 0.9372, 0.007, 0.2382], ["O", 0.5895, 0.9244, 0.6383], ["O", 0.6728, 0.892, 0.4307], ["Hf", 0.708, 0.9157, 0.7617], ["Ga", 0.568, 0.7616, 0.4452], ["O", 0.5315, 0.2576, 0.1556], ["O", 0.0852, 0.9254, 0.279], ["O", 0.8921, 0.6015, 0.5464], ["Hf", 0.1124, 0.2091, 0.0637], ["O", 0.4878, 0.5978, 0.7831], ["Ga", 0.6204, 0.3526, 0.0491], ["O", 0.5608, 0.3449, 0.7026], ["O", 0.4003, 0.8996, 0.0055], ["Ga", 0.8131, 0.9291, 0.4999], ["O", 0.2644, 0.2483, 0.1424], ["O", 0.5999, 0.8896, 0.9112], ["O", 0.2428, 0.1506, 0.3906], ["Hf", 0.7469, 0.4842, 0.5438], ["Ga", 0.1779, 0.0565, 0.2757], ["Ga", 0.2197, 0.6821, 0.0551], ["Ga", 0.2008, 0.6782, 0.3203], ["O", 0.7605, 0.256, 0.0972], ["O", 0.8488, 0.4783, 0.3698], ["O", 0.0407, 0.6666, 0.2816], ["Hf", 0.4551, 0.5047, 0.3553], ["O", 0.5757, 0.7887, 0.1155], ["Ga", 0.3922, 0.5003, 0.0477], ["Hf", 0.7968, 0.6147, 0.8665], ["O", 0.9897, 0.3601, 0.1207], ["O", 0.4166, 0.4917, 0.5508], ["O", 0.3323, 0.0268, 0.2114], ["O", 0.7012, 0.323, 0.8871], ["O", 0.1054, 0.9676, 0.5599], ["O", 0.8803, 0.1905, 0.7828], ["O", 0.9439, 0.1373, 0.0086], ["O", 0.1575, 0.1302, 0.7061], ["Hf", 0.1123, 0.7434, 0.8193], ["Ga", 0.3242, 0.1149, 0.7115], ["O", 0.4932, 0.5083, 0.1735], ["O", 0.9361, 0.6973, 0.7908], ["O", 0.6343, 0.6401, 0.5447], ["O", 0.5937, 0.0383, 0.08], ["O", 0.3713, 0.0705, 0.8567], ["Hf", 0.8458, 0.3688, 0.2281], ["O", 0.0142, 0.1969, 0.5451], ["Ga", 0.1786, 0.1852, 0.5404], ["Hf", 0.268, 0.8465, 0.5942], ["O", 0.5749, 0.1637, 0.5703], ["O", 0.69, 0.74, 0.7935], ["Hf", 0.8794, 0.2835, 0.9353], ["O", 0.3813, 0.6547, 0.9948], ["O", 0.8034, 0.0805, 0.6045], ["O", 0.4622, 0.8794, 0.3638], ["O", 0.9009, 0.4712, 0.9195], ["Hf", 0.6575, 0.6303, 0.1612], ["O", 0.042, 0.6429, 0.0451], ["O", 0.0826, 0.3094, 0.9185], ["Ga", 0.2648, 0.9417, 0.9233], ["O", 0.209, 0.7952, 0.431], ["Hf", 0.4815, 0.3211, 0.5439], ["O", 0.7952, 0.72, 0.0356], ["O", 0.4058, 0.3326, 0.3743], ["O", 0.1684, 0.8126, 0.9755], ["O", 0.6274, 0.5944, 0.9688], ["O", 0.8649, 0.8821, 0.6541], ["Hf", 0.5236, 0.7266, 0.9112], ["Ga", 0.5141, 0.0315, 0.9341], ["Hf", 0.0806, 0.4818, 0.9633], ["Ga", 0.9056, 0.6372, 0.3803], ["O", 0.1601, 0.5795, 0.8422], ["Ga", 0.9428, 0.7344, 0.6244], ["O", 0.4208, 0.7491, 0.5585], ["O", 0.5644, 0.6524, 0.322], ["O", 0.1534, 0.0447, 0.998], ["O", 0.1124, 0.7462, 0.6388], ["O", 0.8098, 0.6864, 0.2525], ["Hf", 0.6666, 0.1438, 0.2143], ["Ga", 0.863, 0.1881, 0.4775], ["O", 0.7278, 0.51, 0.7357], ["O", 0.8195, 0.953, 0.9131], ["Hf", 0.4154, 0.8701, 0.1907], ["O", 0.7236, 0.4636, 0.1402], ["O", 0.7969, 0.228, 0.3265]]}, "run_times": ["r²SCAN and HSE06 on the channel's crystal in our DFT code (4 atoms): 11 s on 16 vCPUs (Intel Xeon).", "melt, quench and vibrations of the glass with PET-MAD, 6 runs (110 atoms): 1,076 to 1,685 s each on 4 vCPUs (Intel Xeon).", "r²SCAN relaxation of the glass in our DFT code, 6 runs (110 atoms): 216 to 539 s each on 16 vCPUs (AMD EPYC).", "levels of the glass in our DFT code, once with HSE06 and twice with dielectric-dependent PBE0, 6 runs (110 atoms): 463 to 854 s each on 16 vCPUs (AMD EPYC, Intel Xeon).", "melt and quench of the insulator on the channel with PET-MAD, 10 runs (287 atoms): 1,019 to 2,301 s each on 16 vCPUs (AMD EPYC).", "r²SCAN relaxation of the stack in our DFT code, 10 runs (377 atoms): 368 to 725 s each on 16 vCPUs (AMD EPYC, Intel Xeon)."]}